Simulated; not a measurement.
{"material": "amorphous SiO₂/largely crystalline HfO₂ with an oxide layer of 50% Be and 50% P, at 3.6×10¹⁴ cations/cm²", "family": "thinner and thicker dipole layers between amorphous silica and largely crystalline hafnia", "design": {"dopant": "P", "codopant": "Be", "share": 50, "cations": 4}, "added_cations_1e14_per_cm2": {"Be": 1.81, "P": 1.81}, "method": "Learned potentials made this structure. NEP89 quenched the two films, and PET-MAD relaxed them, and then, with every mass set to 25 u, melted the middle of the stack at 5000 K, held it at 3200 K for 4.5 ps, cooled it to 1400 K in 9 ps and then to 100 K, and relaxed it. r²SCAN at 500 eV (PAW, Γ point, dipole correction) then relaxed it for up to 12 steps, towards 0.12 eV/Å. Atoms tagged 0 stayed where the potentials put them, and those tagged 2 moved as one body. The undoped stacks' and crystalline oxides' values were calculated beforehand in the DFT code, with the same PAW files. A threshold shift is the vacuum step of a blank, which is the same stack with a layer of HfO₂, less this stack's. In trials with P alone, at eight cations a cell, no chain of bonds joined the silica to the hafnia in 3 of 16 cells. The shift of such a cell is that of two separate faces with the oxide between them, and not of a bonded gate stack. The blank's layer has as many cations as this one. What HSE06 adds to the blank is taken from a blank with eight. No cell was tested for whether bonds still join the silica to the hafnia.", "check_against_measurements": "At this dose the method failed its check. With La, Al and Y, mean shifts from the blank were 0.165 V off, where predicting no shift gives 0.166, though the three came out in the measured order. From the stack with no layer, which wasn't the check's zero, they were 0.05 V off. The measured values were interpolated or scaled from other doses, and the other elements and quantities are unchecked at this one. No measured shift was compared for Be. No measured shift was compared for P.", "limits": "There is no silicon channel, gate metal or fixed charge, and the layer was put at the interface by hand. The potentials have no explicit long-range electrostatics. PET-MAD's energies favour large dipoles more than r²SCAN's do, so it probably exaggerates differences between layers. The slab's free faces can set its gap. The melt's height is fixed by an assumed volume for each oxide, which the added thickness mostly repeats.", "note": "This is one small glass. Its step scatters from glass to glass by 0.6 to 1.2 V, depending on the layer, so only the mean of many is a prediction. A state's shares are as the DFT code divides it among the atoms, and another division would give other shares.", "zero_of_the_shifts": "The blank only adds HfO₂ to HfO₂, which should shift nothing, yet its vacuum step lies 0.21 ± 0.05 V from that of the stack with no layer, for an unknown cause. So the zero of these shifts is unsure by about that much, and those from the blank were mostly more negative than the measured ones. This layer's mean shift is negative from the blank and positive from the stack with no layer, so the calculation doesn't show which way it moves a threshold.", "threshold_shift_of_all_cells_V": {"mean": -0.17, "standard_error": 0.089, "cells": 127, "mean_from_the_stack_with_no_layer": 0.041}, "r2SCAN": {"vacuum_step_hafnia_less_silica_eV": -0.54, "slab_gap_eV": 4.05, "highest_filled_state_shares": {"O": 0.96, "Si": 0.0, "Hf": 0.04, "Be": 0.0, "P": 0.0}, "lowest_empty_state_shares": {"O": 0.46, "Si": 0.01, "Hf": 0.5, "Be": 0.03, "P": 0.0}, "threshold_shift_V": -1.098, "largest_force_left_eV_per_angstrom": 0.11, "dopants": {"Be": {"effective_coordination_number": 2.93, "oxygen_bond_angstrom": 1.557, "share_of_its_oxygens_on_Si": 0.17, "share_of_its_oxygens_on_Hf": 0.5}, "P": {"effective_coordination_number": 3.95, "oxygen_bond_angstrom": 1.54, "share_of_its_oxygens_on_Si": 0.25, "share_of_its_oxygens_on_Hf": 0.5}}, "Si_O_Si_bridges": 44, "oxygens_on_one_Si": 8, "O_O_bonds": 0}, "HSE06_on_that_structure": {"vacuum_step_hafnia_less_silica_eV": -0.598, "slab_gap_eV": 5.133}, "structure_from_the_learned_potentials": {"cell_angstrom": [10.5, 10.5, 28.0], "elements": "O O Si O Si O Si O O O O Si O Si O O Si O O O O O O Si O O O O Si O O O Si Si Si O O Si O O Si O Si O O Si Si O O Si O Si Si O Si Si O O O O O O O O O O O Si O O Si Si O O Hf Hf O O O Hf Hf O O O O Hf Hf O Hf O Hf Hf O O O O O O O Hf Hf O O O O O O O O O Hf Hf O O O Hf Hf O O Hf O Hf O O O O Hf O Hf Hf O Hf Hf O O O O O Hf O Hf O O O O O Be O P O P Be O O O", "tags": "00001100111011010101000000110000100001011011001110101111010001100100101011122122111212212221211121221111211112211212122221222111222112221212122111111111111", "positions_angstrom": [[2.664, 7.051, 7.584], [5.564, 3.476, 8.055], [6.219, 0.589, 7.085], [2.446, 10.055, 8.995], [4.98, 4.601, 13.115], [7.92, 10.217, 10.32], [6.163, 3.412, 6.554], [1.375, 8.033, 5.551], [10.444, 9.865, 10.228], [8.991, 7.617, 10.18], [2.489, 7.465, 12.696], [8.824, 4.387, 7.372], [5.081, 5.768, 11.969], [4.903, 2.214, 11.447], [7.292, 1.156, 8.197], [1.685, 5.347, 11.138], [5.41, 6.345, 6.061], [3.928, 7.072, 9.962], [6.736, 7.254, 5.752], [9.882, 4.044, 11.45], [0.376, 8.959, 7.802], [8.032, 5.595, 8.052], [9.531, 3.603, 8.613], [0.558, 3.048, 8.635], [3.46, 4.846, 8.633], [6.916, 9.828, 6.35], [5.538, 3.103, 12.661], [5.908, 1.273, 10.582], [0.179, 8.973, 6.204], [4.008, 6.889, 5.367], [3.392, 2.081, 8.655], [5.607, 4.732, 5.737], [0.992, 3.9, 11.377], [7.649, 8.38, 6.542], [3.836, 6.4, 8.51], [9.908, 4.815, 6.232], [5.872, 1.86, 6.088], [8.669, 3.928, 10.438], [5.21, 6.528, 7.659], [1.374, 7.851, 10.313], [2.143, 3.513, 14.02], [7.77, 8.082, 8.153], [5.164, 7.097, 11.042], [0.051, 6.656, 12.623], [9.162, 8.438, 5.905], [3.307, 0.58, 8.033], [7.814, 6.793, 9.291], [5.735, 5.137, 14.411], [1.482, 3.033, 12.607], [0.934, 4.253, 6.126], [4.409, 3.425, 10.505], [4.21, 3.451, 8.919], [7.324, 1.121, 9.831], [3.763, 1.124, 11.827], [1.078, 9.144, 9.285], [9.055, 9.139, 10.711], [0.987, 2.714, 5.505], [6.447, 7.181, 10.105], [1.383, 4.032, 7.656], [1.86, 5.415, 5.493], [4.829, 0.07, 7.781], [1.193, 2.969, 10.07], [8.13, 2.432, 10.386], [2.594, 0.757, 6.578], [7.766, 3.491, 6.573], [1.112, 4.53, 14.723], [0.278, 0.039, 5.697], [2.464, 6.873, 5.963], [5.015, 8.483, 11.904], [0.528, 1.597, 7.886], [1.3, 6.86, 11.632], [1.073, 1.298, 6.356], [7.809, 6.664, 18.463], [9.685, 8.758, 16.861], [9.443, 5.352, 18.421], [2.535, 8.823, 22.213], [1.064, 8.826, 20.819], [4.687, 0.247, 14.257], [9.035, 8.834, 20.612], [2.537, 1.821, 22.212], [6.102, 0.116, 15.706], [4.727, 1.521, 16.592], [8.599, 7.672, 14.53], [1.389, 0.074, 22.633], [2.458, 2.152, 14.827], [2.536, 5.319, 22.21], [10.452, 3.572, 21.097], [5.176, 3.694, 18.843], [7.789, 5.325, 22.196], [3.834, 7.072, 22.582], [5.199, 7.074, 21.107], [4.299, 1.934, 18.462], [3.832, 0.072, 22.587], [9.898, 2.312, 16.522], [3.87, 7.165, 14.806], [8.917, 9.011, 12.36], [9.036, 1.824, 20.615], [7.889, 5.26, 10.351], [1.067, 5.322, 20.814], [5.196, 0.073, 21.109], [6.172, 5.457, 18.269], [2.44, 8.429, 18.167], [1.108, 10.388, 16.526], [0.008, 6.996, 18.965], [3.781, 8.827, 20.626], [9.533, 6.0, 16.506], [6.876, 9.205, 16.902], [4.25, 9.559, 16.533], [8.809, 4.418, 14.405], [6.311, 8.825, 20.813], [5.2, 3.573, 21.106], [0.472, 1.851, 18.052], [10.495, 3.635, 18.892], [6.313, 1.822, 20.82], [3.436, 4.368, 13.561], [10.454, 7.074, 21.095], [4.311, 8.785, 18.369], [9.086, 7.077, 22.565], [6.643, 0.072, 22.631], [7.788, 8.825, 22.198], [9.039, 5.326, 20.612], [7.96, 7.614, 16.655], [1.389, 3.574, 22.633], [9.084, 0.076, 22.575], [3.785, 1.82, 20.626], [2.446, 1.78, 17.749], [2.96, 0.528, 15.83], [0.049, 0.14, 18.987], [7.79, 1.822, 22.202], [10.451, 0.076, 21.099], [3.833, 3.569, 22.582], [3.949, 9.897, 12.713], [8.311, 3.264, 15.9], [6.313, 5.325, 20.812], [6.644, 3.577, 22.628], [1.391, 7.071, 22.628], [5.099, 7.03, 18.949], [9.084, 3.575, 22.568], [0.571, 8.817, 18.328], [3.785, 5.32, 20.626], [10.164, 5.857, 14.488], [1.067, 1.825, 20.817], [6.645, 7.076, 22.626], [4.965, 0.117, 18.99], [7.222, 9.701, 14.106], [7.765, 4.2, 17.639], [10.356, 9.76, 15.858], [6.085, 6.442, 16.5], [8.598, 9.105, 13.862], [1.309, 7.296, 15.013], [2.547, 7.713, 14.283], [5.183, 6.277, 15.21], [9.72, 9.938, 14.486], [7.228, 1.709, 15.591], [2.594, 9.311, 14.224]]}, "structure_after_r2SCAN": {"cell_angstrom": [10.5, 10.5, 28.0], "elements": "O O Si O Si O Si O O O O Si O Si O O Si O O O O O O Si O O O O Si O O O Si Si Si O O Si O O Si O Si O O Si Si O O Si O Si Si O Si Si O O O O O O O O O O O Si O O Si Si O O Hf Hf O O O Hf Hf O O O O Hf Hf O Hf O Hf Hf O O O O O O O Hf Hf O O O O O O O O O Hf Hf O O O Hf Hf O O Hf O Hf O O O O Hf O Hf Hf O Hf Hf O O O O O Hf O Hf O O O O O Be O P O P Be O O O", "tags": "00001100111011010101000000110000100001011011001110101111010001100100101011122122111212212221211121221111211112211212122221222111222112221212122111111111111", "positions_angstrom": [[2.664, 7.051, 7.584], [5.564, 3.476, 8.055], [6.219, 0.589, 7.085], [2.446, 10.055, 8.995], [5.236, 4.719, 13.097], [7.942, 10.2, 10.286], [6.163, 3.412, 6.554], [1.375, 8.033, 5.551], [10.482, 9.887, 10.183], [9.04, 7.618, 10.159], [2.783, 7.293, 12.587], [8.824, 4.387, 7.372], [5.355, 5.908, 11.999], [5.043, 2.375, 11.475], [7.292, 1.156, 8.197], [1.694, 5.368, 11.03], [5.41, 6.345, 6.061], [3.975, 7.043, 9.976], [6.736, 7.254, 5.752], [9.886, 4.07, 11.442], [0.376, 8.959, 7.802], [8.032, 5.595, 8.052], [9.531, 3.603, 8.613], [0.558, 3.048, 8.635], [3.46, 4.846, 8.633], [6.916, 9.828, 6.35], [5.847, 3.262, 12.573], [5.952, 1.254, 10.668], [0.179, 8.973, 6.204], [4.008, 6.889, 5.367], [3.392, 2.081, 8.655], [5.607, 4.732, 5.737], [0.998, 3.948, 11.36], [7.649, 8.38, 6.542], [3.836, 6.4, 8.51], [9.908, 4.815, 6.232], [5.872, 1.86, 6.088], [8.67, 3.93, 10.443], [5.21, 6.528, 7.659], [1.462, 7.875, 10.261], [2.37, 3.713, 13.928], [7.77, 8.082, 8.153], [5.252, 7.174, 11.01], [0.259, 6.836, 12.598], [9.162, 8.438, 5.905], [3.307, 0.58, 8.033], [7.847, 6.797, 9.278], [5.924, 5.164, 14.462], [1.492, 3.196, 12.655], [0.934, 4.253, 6.126], [4.536, 3.512, 10.472], [4.21, 3.451, 8.919], [7.344, 1.11, 9.835], [3.839, 1.404, 11.938], [1.105, 9.144, 9.266], [9.111, 9.15, 10.663], [0.987, 2.714, 5.505], [6.485, 7.224, 10.026], [1.383, 4.032, 7.656], [1.86, 5.415, 5.493], [4.829, 0.07, 7.781], [1.182, 2.967, 10.077], [8.146, 2.428, 10.375], [2.594, 0.757, 6.578], [7.766, 3.491, 6.573], [1.505, 4.803, 14.726], [0.278, 0.039, 5.697], [2.464, 6.873, 5.963], [5.171, 8.597, 11.8], [0.528, 1.597, 7.886], [1.49, 6.895, 11.578], [1.073, 1.298, 6.356], [8.354, 7.131, 18.395], [10.09, 9.249, 16.78], [10.034, 5.902, 18.387], [3.231, 9.37, 22.129], [1.761, 9.373, 20.736], [5.196, 0.556, 14.192], [9.732, 9.382, 20.528], [3.233, 2.368, 22.128], [6.545, 0.464, 15.717], [5.193, 1.963, 16.502], [8.986, 7.921, 14.524], [2.086, 0.622, 22.55], [2.758, 2.392, 14.749], [3.232, 5.866, 22.126], [11.149, 4.12, 21.013], [5.755, 4.161, 18.748], [8.486, 5.872, 22.113], [4.53, 7.619, 22.499], [5.895, 7.621, 21.023], [4.832, 2.426, 18.379], [4.529, 0.62, 22.504], [10.468, 2.663, 16.574], [4.285, 7.301, 14.655], [9.058, 9.123, 12.306], [9.732, 2.371, 20.531], [7.896, 5.264, 10.338], [1.764, 5.869, 20.73], [5.893, 0.621, 21.026], [6.723, 5.906, 18.185], [3.093, 8.987, 18.199], [1.68, 10.513, 16.332], [0.637, 7.523, 18.859], [4.478, 9.375, 20.543], [10.048, 6.483, 16.474], [7.161, 9.528, 17.027], [4.724, 9.974, 16.429], [9.208, 4.703, 14.504], [7.008, 9.372, 20.73], [5.896, 4.12, 21.023], [1.008, 2.41, 18.15], [11.164, 4.235, 18.847], [7.01, 2.369, 20.736], [3.659, 4.441, 13.306], [11.151, 7.621, 21.012], [5.005, 9.292, 18.3], [9.783, 7.624, 22.481], [7.339, 0.619, 22.548], [8.485, 9.372, 22.115], [9.736, 5.873, 20.528], [8.435, 8.081, 16.625], [2.085, 4.121, 22.55], [9.781, 0.624, 22.491], [4.482, 2.368, 20.542], [2.94, 2.14, 17.691], [3.432, 0.95, 15.856], [0.712, 0.609, 18.903], [8.487, 2.37, 22.119], [11.147, 0.624, 21.016], [4.53, 4.116, 22.499], [4.438, 10.187, 12.67], [8.819, 3.569, 16.025], [7.01, 5.872, 20.729], [7.34, 4.124, 22.544], [2.088, 7.618, 22.544], [5.745, 7.53, 18.881], [9.78, 4.122, 22.484], [1.2, 9.325, 18.142], [4.482, 5.867, 20.543], [10.558, 6.145, 14.509], [1.764, 2.372, 20.734], [7.341, 7.623, 22.543], [5.603, 0.666, 18.888], [7.735, 10.012, 14.241], [8.371, 4.638, 17.697], [10.868, 10.03, 15.674], [6.579, 6.742, 16.372], [9.025, 9.319, 13.818], [1.744, 7.545, 14.915], [2.969, 7.809, 14.08], [5.59, 6.455, 15.148], [10.273, 10.082, 14.251], [7.746, 2.003, 15.779], [3.068, 9.375, 13.872]]}, "run_times": ["melt and quench of 2 cells with the learned potential PET-MAD, 64 runs (155 atoms): 3,953 to 5,178 s each on 4 vCPUs (AMD EPYC).", "r²SCAN relaxation, 128 runs (155 atoms): 99 to 904 s each on 16 vCPUs (AMD EPYC, Intel Xeon).", "HSE06 single point, 3 runs (155 atoms): 358 to 512 s each on 16 vCPUs (AMD EPYC)."]}